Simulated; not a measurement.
{"formula": "Sr2Zn2O2SeS", "space_group": "P3m1", "property": "large polarons", "method": {"name": "r²SCAN, by Fröhlich's model and Feynman's solution of it, from the band masses, the Born charges and the vibrations at Γ", "program": "dft", "known_error": "In our tests on six simple semiconductors and halides, the electrons' coupling lay within 20% of the value that follows from measurements in five (listed by Devreese, arXiv:cond-mat/0004497) and was half of it in CuCl (whose measured phonon we took from memory), and holes, edges of d or f bands and compounds of Pb, Bi or Po weren't tested."}, "notes": ["Spin–orbit coupling is left out. Where an edge is made of the levels of Se, other than s levels, it can change that carrier's mass severalfold, and the other values change with the mass.", "Masses are in electron masses, at the polar phonons' energy from each band edge, and α is the Fröhlich coupling. The model leaves out short-range forces, which can trap a carrier whatever its α.", "The remaining notes are on the crystal's structure and ground state.", "The gap in r²SCAN is typically 20 to 30% too narrow, by our tests."], "structure": {"cell": {"a": 3.968, "c": 11.684}, "sites": [["Sr", "1a", 0, 0, 0], ["Sr", "1b", "1/3", "2/3", 0.4887], ["Zn", "1c", "2/3", "1/3", 0.2643], ["Zn", "1c", "2/3", "1/3", 0.7754], ["O", "1c", "2/3", "1/3", 0.4257], ["O", "1c", "2/3", "1/3", 0.9369], ["Se", "1a", 0, 0, 0.6931], ["S", "1b", "1/3", "2/3", 0.1945]], "relaxed_in": "r²SCAN", "starting_structure": "a calculated one from the Open Quantum Materials Database"}, "values": {"electron_frohlich_coupling": 1.19, "electron_polaron_binding_meV": 49, "electron_polaron_mass_m_e": 0.33, "hole_frohlich_coupling": 2.41, "hole_polaron_binding_meV": 100, "hole_polaron_mass_m_e": 1.9, "mean_longitudinal_polar_phonon_meV": 41}, "ground_state": {"method": "r²SCAN", "program": "dft", "energy_above_hull_meV_per_atom": 3, "magnetic_order": "none"}, "notes_on_the_results": {"notes": ["ε∞ is 4.60 and ε₀ is 10.3, and 1/ε∞ − 1/ε₀, as a mean over directions, is 0.121. The longitudinal polar modes that screen most lie between 23 and 72 meV. One mean stands for them only roughly.", "Electrons, at Γ: the conductivity mass is 0.26, and α uses ⟨√m⟩² = 0.27. Summed over the polar modes, α is 1.19, and with a mean phonon of 40 meV the length √(ħ/2mω) is 18.7 Å. The polaron is bound by 49.0 meV, and its mass is 0.33.", "Holes, at Γ: the conductivity mass is 0.96, and α uses ⟨√m⟩² = 1.1, over 2 bands. Summed over the polar modes, α is 2.41, and with a mean phonon of 40 meV the length √(ħ/2mω) is 9.5 Å. The polaron is bound by 100 meV, and its mass is 1.9. With the band's anisotropy, the coupling adds to the polaron's mass, to first order, as α = 3.23 would in a round band. The bands' mixing, which is left out, would make the polaron heavier. By direction and band, the masses run from about 0.18 to 22 or more, so one mass stands for them only roughly.", "Each band within 0.12 eV of an edge is calculated out to 0.4 Å⁻¹ from it, and interpolated smoothly between the calculated directions. The conductivity mass is from the carriers' mean squared speed in those bands, by Boltzmann's weights. Their kT is set to two fifths of the phonons' energy, so that a parabolic band's current would be carried at that energy.", "For the coupling and the range of masses, a band is taken as a parabola in each direction, which understates α and the polaron's mass where it flattens further out. Where it doesn't reach the phonons' energy, the parabola is fitted where it comes nearest to that, and is rough. In the coupling, a split-off band counts by its Boltzmann factor at 300 K, or is left out if it's over 0.04 eV away and flat in some direction. A polaron's mass is the conductivity mass times the factor that Feynman's whole solution gives for the ellipsoid that best fits its band."]}, "run_times": {"this_property": ["r²SCAN DFPT Γ-point phonons, permittivity and Born charges with their ground state (8 atoms, 144 k-points, further k-points of its own for the field's response): 40 s on 16 vCPUs (AMD EPYC).", "r²SCAN single point with band energies (8 atoms, 72 k-points, bands at 56 k-points): 17 s on 4 vCPUs (AMD EPYC).", "r²SCAN single point with band energies (8 atoms, 72 k-points, bands at 169 k-points): 41 s on 4 vCPUs (Intel Xeon).", "Together these used 15 vCPU-minutes."]}}